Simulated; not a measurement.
{"formula": "Sr4Fe3InO12", "space_group": "Im-3m", "property": "magnetic moments under pressure", "method": {"name": "r²SCAN+U (U = 2.5 eV on Fe), from cells of slightly less and more volume with the shape and atoms relaxed, at 0 K", "program": "dft", "known_error": "In our tests of r²SCAN on three strongly magnetic metals, the net moment's fall with pressure was within 12% of the measured one in two of them, but three times too small in YFe₂, and in 29 crystals whose d ln m/d ln V was 1 or more, another meta-GGA found no magnetic order in half, and typically differed by a factor of two in the rest."}, "notes": ["The remaining notes are on the crystal's structure and ground state.", "r²SCAN+U can choose the wrong magnetic order, or give one to a crystal that really has none."], "caution": "The crystal's structure or ground state is in some doubt; see the notes after the results.", "values": {"log_moment_slope_with_log_volume": 0.46, "hydrostatic_bulk_modulus_GPa": 154}, "structure": {"cell": {"a": 7.819}, "sites": [["Sr", "8c", 0.25, 0.25, 0.25], ["Fe", "6b", 0, 0.5, 0.5], ["In", "2a", 0, 0, 0], ["O", "12d", 0.25, 0, 0.5], ["O", "12e", 0.2663, 0, 0]], "relaxed_in": "r²SCAN+U (U = 2.5 eV on Fe)", "starting_structure": "a calculated one from the Alexandria database"}, "ground_state": {"method": "r²SCAN+U", "program": "dft", "energy_above_hull_meV_per_atom": 39, "magnetic_order": "ferromagnetic"}, "notes_on_the_results": {"notes": ["With 2% less and more volume (steps of 0.02 in ln V), and the shape and atoms relaxed, in the same magnetic order, the pressure changes by +3.24 and −2.91 GPa, which is a bulk modulus of 154 GPa.", "The integral of the spin density's size, which is 0.63 μB per atom, changes by −0.87% when squeezed and by +0.99% when stretched, so d ln m/d ln V is 0.46. The net moment changes by −0.001 and +0.019 μB per formula unit.", "The remaining notes are on the crystal's structure and ground state.", "The Fe ions lie on a symmetry axis and, by a rough count from the net moment, may have their d level partly filled, and no run started from a Jahn–Teller distortion that alternates from ion to ion. So r²SCAN+U could have missed a gap that needs such a distortion, or an order of the orbitals or charges.", "The crystal comes out as a metal with its U, which suits insulators: a U favours moments, and an order of charges or orbitals that would open a gap can be missed."]}, "run_times": {"this_property": ["r²SCAN+U relaxation in a fixed cell, 3 runs (20 atoms, 8×8×8 k-mesh, spin-polarised): from 24 s (2 steps) to 26 s (3 steps) on 16 vCPUs (Intel Xeon), summing to 74 s."]}}